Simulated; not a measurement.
{"material": "TaNi₂Ga on O-terminated diamond(001)", "family": "contacts to diamond", "design": {"semiconductor": "diamond", "face": "(001)", "contact": "TaNi2Ga", "termination": "O"}, "name": "TaNi₂Ga on O-terminated diamond(001)", "semiconductor": "diamond", "semiconductor_face": "(001)", "contact": "TaNi2Ga", "contact_structure": "relaxed from COD 1522471", "contact_space_group": "Fm-3m", "spin": "none, so any magnetic order is left out", "terminating_element": "O", "segregated_element": null, "method": "Periodic cells of alternating semiconductor and contact, each with two interfaces and its own orientation of the contact, which takes the strain. The learned potential PET-MAD chose each cell's endings and arrangement. Our DFT code then relaxed all but the semiconductor's middle in r²SCAN (PAW, 480 eV). A barrier joins r²SCAN's Fermi level to the bulk's HSE06 band edges through the electrostatic potential in that middle, with spin–orbit coupling in the valence edge. It and the interface energy are means of the cell's two interfaces. The interface energy is against the bulk semiconductor and the strained contact, whose strain energy is the learned potential's, at the chemical potentials given, which are in the middle of any range that is left free, and against the pure element for any added atoms. That with no reservoir has each cell at the potentials that favour it least, of those that the two crystals allow. A relaxation has settled once its forces are under 0.12 eV/Å and the next step promises under 0.03 eV, or once they are under 0.35 eV/Å and two steps have gained under 0.03 eV.", "check_against_measurements": {"summary": "This method failed its comparison with measurements on such contacts. Against published hole barriers of 38 contacts on bare or terminated diamond, it was 0.62 eV off (root mean square), and 0.31 eV too high on average. The difference between two contacts or terminations was 0.66 eV off, which ties with the 0.67 eV of predicting none. Compounds and interface energies are unchecked. That comparison came before terminated faces were made to keep their order, and a rerun of most of those cases was no better. The calculated gap is 5.30 eV, against a measured 5.47 (as quoted by Baumann and Nemanich, Journal of Applied Physics 83, 2072, 1998). So these values are this method's, and aren't known to be a real contact's.", "properties": {}}, "notes": ["with one cell, the barrier is that of the arrangement found, and another search could give a different one", "the interface energy includes the added atoms' binding, against their own gas or crystal, so it can be negative", "every interface is clean and at 0 K; the search lets the outer 3 to 4 Å of each crystal mix, which for a reactive metal can take up most or all of the contact, as that may be only 11 Å thick", "the search is short and can miss the lowest arrangement, and the barriers have no image lowering or band bending", "the k-mesh is shifted to leave out the zone's centre, so states at a band's very edge aren't sampled; a negative barrier means that the Fermi level lies in the band, and its size is rough", "VASP supplied the band edges' small steps from the k-mesh to the true extrema, and the spin–orbit shift", "each face has one terminating atom for each of its outer atoms, and the search favoured arrangements that keep that layer on it under the contact"], "electron_barrier_eV": 2.9, "hole_barrier_eV": 2.39, "hse06_band_gap_eV": 5.3, "interface_energy_J_per_m2": -1.63, "interface_energy_with_no_reservoir_J_per_m2": -1.38, "values_are": "means over the cells", "cells_without_a_result": 0, "barrier_standard_error_eV": 0.52, "barrier_standard_error_is": "from the 0.52 eV by which such a contact's cells usually scatter", "chemical_potentials_against_the_elements_eV": {"C": 0.0, "Ta": -0.49, "Ni": -0.25, "Ga": -0.49}, "cells": [{"contact_face": "(100)", "contact_strains_percent": [-4.9, -4.9], "area_angstrom2": 31.7, "formula": "C100Ga10Ni16O10Ta10", "electron_barrier_eV": 2.9, "hole_barrier_eV": 2.39, "interface_energy_J_per_m2": -1.63, "k_mesh": [6, 6, 1], "largest_force_eV_per_angstrom": 0.341, "relaxation_settled": true, "thickest_mixed_layer_angstrom": 0.0, "contact_atoms": 36, "contact_atoms_over_3.6_angstrom_from_the_semiconductors": 28, "structure_from_the_learned_potential": {"lattice_angstrom": [[2.518, 5.035, 0.0], [-5.035, 2.518, 0.0], [2.38, -0.814, 35.305]], "species": ["Ga", "Ta", "Ta", "Ga", "Ni", "Ni", "Ni", "Ni", "Ga", "Ta", "Ta", "Ga", "O", "O", "O", "O", "O", "C", "C", "C", "C", "C", "C", "C", "C", "C", "C", "C", "C", "C", "C", "C", "C", "C", "C", "C", "C", "C", "C", "C", "C", "C", "C", "C", "C", "C", "C", "C", "C", "C", "C", "C", "C", "C", "C", "C", "C", "C", "C", "C", "C", "C", "C", "C", "C", "C", "C", "C", "C", "C", "C", "C", "C", "C", "C", "C", "C", "C", "C", "C", "C", "C", "C", "C", "C", "C", "C", "C", "C", "C", "C", "C", "C", "C", "C", "C", "C", "C", "C", "C", "C", "C", "C", "C", "C", "C", "C", "C", "C", "C", "C", "C", "C", "C", "C", "C", "C", "O", "O", "O", "O", "O", "Ta", "Ta", "Ga", "Ga", "Ni", "Ni", "Ni", "Ni", "Ga", "Ta", "Ta", "Ga", "Ni", "Ni", "Ni", "Ni", "Ta", "Ta", "Ga", "Ga", "Ni", "Ni", "Ni", "Ni"], "cartesian_positions_angstrom": [[-1.346, 2.136, -15.938], [-3.94, 3.422, -15.844], [-0.01, 4.743, -15.806], [-2.605, 5.965, -15.694], [-1.956, 3.892, -14.497], [0.369, 2.753, -14.145], [-3.351, 1.825, -13.914], [-0.551, 0.443, -13.898], [-0.048, 4.813, -12.95], [-2.67, 5.486, -12.77], [-1.557, 2.584, -12.402], [-4.645, 3.053, -11.734], [-2.565, 4.09, -11.193], [-2.583, 6.382, -10.97], [-2.582, 1.958, -10.773], [-0.043, 2.678, -10.537], [0.054, 4.877, -10.495], [0.031, 1.367, -9.844], [0.0, 6.138, -9.786], [-2.513, 4.288, -9.772], [-2.522, 5.898, -9.681], [0.006, 3.787, -9.672], [-3.771, 3.855, -8.943], [-1.235, 1.237, -8.944], [-1.255, 6.241, -8.885], [-1.269, 3.825, -8.878], [1.273, 3.736, -8.834], [-3.758, 2.527, -8.072], [-1.294, 2.516, -8.038], [1.302, 5.032, -8.011], [1.236, 2.519, -7.95], [-1.236, 5.042, -7.95], [-2.52, 2.519, -7.135], [-5.014, 2.526, -7.135], [0.02, 5.025, -7.102], [-0.017, 2.521, -7.11], [-2.512, 5.032, -7.088], [-2.521, 1.257, -6.235], [-0.008, 1.262, -6.228], [-2.5, 6.3, -6.224], [-2.515, 3.774, -6.221], [0.008, 3.772, -6.207], [-1.251, 6.294, -5.33], [-1.266, 1.263, -5.342], [-3.775, 3.776, -5.339], [1.273, 3.782, -5.331], [-1.256, 3.77, -5.331], [-3.778, 2.519, -4.446], [-1.255, 2.513, -4.443], [-1.262, 5.032, -4.447], [1.255, 5.044, -4.447], [-3.772, 5.036, -4.449], [0.0, 5.036, -3.561], [-2.518, 2.518, -3.561], [-2.518, 5.036, -3.561], [0.0, 0.0, -3.561], [0.0, 2.518, -3.561], [0.0, 6.294, -2.67], [-2.518, 3.777, -2.67], [-2.518, 6.294, -2.67], [0.0, 1.259, -2.67], [0.0, 3.777, -2.67], [1.259, 3.777, -1.78], [-1.259, 1.259, -1.78], [-1.259, 3.777, -1.78], [-1.259, 6.294, -1.78], [-3.777, 3.777, -1.78], [1.259, 5.036, -0.89], [-1.259, 2.518, -0.89], [-1.259, 5.036, -0.89], [-3.777, 2.518, -0.89], [1.259, 2.518, -0.89], [-2.518, 5.036, 0.0], [0.0, 0.0, 0.0], [0.0, 2.518, 0.0], [0.0, 5.036, 0.0], [-2.518, 2.518, 0.0], [-2.518, 6.294, 0.89], [0.0, 1.259, 0.89], [0.0, 3.777, 0.89], [-2.518, 1.259, 0.89], [-2.518, 3.777, 0.89], [-1.259, 3.777, 1.78], [-1.259, 6.294, 1.78], [-3.777, 3.777, 1.78], [1.259, 3.777, 1.78], [-1.259, 1.259, 1.78], [-1.259, 5.036, 2.67], [-3.777, 2.518, 2.67], [1.259, 2.518, 2.67], [1.259, 5.036, 2.67], [-1.259, 2.518, 2.67], [0.0, 2.518, 3.561], [0.0, 5.036, 3.561], [-2.518, 2.518, 3.561], [-2.518, 5.036, 3.561], [0.0, 0.0, 3.561], [-0.003, 3.774, 4.423], [-2.502, 6.294, 4.432], [-2.539, 3.776, 4.444], [-2.512, 1.263, 4.477], [-0.005, 1.259, 4.476], [1.285, 3.786, 5.278], [-1.293, 3.766, 5.293], [-1.236, 6.285, 5.358], [-3.808, 3.787, 5.375], [-1.25, 1.263, 5.407], [-1.244, 4.984, 6.181], [1.235, 2.583, 6.203], [1.253, 4.983, 6.229], [-3.776, 2.509, 6.272], [-1.262, 2.58, 6.29], [-2.525, 5.043, 6.993], [-0.005, 4.64, 7.036], [0.0, 3.067, 7.073], [-2.526, 7.426, 7.13], [-2.518, 2.608, 7.182], [-2.447, 6.132, 7.823], [-2.6, 3.943, 7.873], [-0.116, 0.702, 8.157], [-2.474, 1.828, 8.293], [0.06, 2.974, 8.508], [0.01, 5.014, 9.28], [0.955, 1.453, 9.766], [-1.552, 2.59, 10.098], [-2.685, 6.384, 10.144], [-1.848, 4.543, 11.186], [-0.926, 0.711, 11.34], [0.4, 3.307, 11.461], [-3.356, 1.941, 11.441], [-3.974, 3.881, 12.878], [-1.479, 2.639, 13.033], [-2.71, 6.377, 13.062], [-0.202, 5.148, 13.115], [-3.378, 2.09, 14.669], [0.438, 3.156, 14.617], [-0.753, 0.775, 14.616], [-2.185, 4.461, 14.643], [-4.001, 3.901, 16.333], [-0.203, 5.113, 16.167], [-1.466, 2.624, 16.28], [-2.741, 6.4, 16.238], [-2.036, 4.584, 17.871], [-0.934, 0.701, 17.873], [0.416, 3.339, 17.95], [-3.354, 1.895, 17.794]]}, "structure_relaxed_in_r2scan": {"lattice_angstrom": [[2.518, 5.035, 0.0], [-5.035, 2.518, 0.0], [2.416, -0.742, 35.52]], "species": ["Ga", "Ta", "Ta", "Ga", "Ni", "Ni", "Ni", "Ni", "Ga", "Ta", "Ta", "Ga", "O", "O", "O", "O", "O", "C", "C", "C", "C", "C", "C", "C", "C", "C", "C", "C", "C", "C", "C", "C", "C", "C", "C", "C", "C", "C", "C", "C", "C", "C", "C", "C", "C", "C", "C", "C", "C", "C", "C", "C", "C", "C", "C", "C", "C", "C", "C", "C", "C", "C", "C", "C", "C", "C", "C", "C", "C", "C", "C", "C", "C", "C", "C", "C", "C", "C", "C", "C", "C", "C", "C", "C", "C", "C", "C", "C", "C", "C", "C", "C", "C", "C", "C", "C", "C", "C", "C", "C", "C", "C", "C", "C", "C", "C", "C", "C", "C", "C", "C", "C", "C", "C", "C", "C", "C", "O", "O", "O", "O", "O", "Ta", "Ta", "Ga", "Ga", "Ni", "Ni", "Ni", "Ni", "Ga", "Ta", "Ta", "Ga", "Ni", "Ni", "Ni", "Ni", "Ta", "Ta", "Ga", "Ga", "Ni", "Ni", "Ni", "Ni"], "cartesian_positions_angstrom": [[-1.346, 2.098, -15.928], [-3.946, 3.369, -15.922], [0.009, 4.692, -15.911], [-2.594, 5.924, -15.805], [-2.002, 3.93, -14.514], [0.472, 2.706, -14.194], [-3.297, 1.773, -14.029], [-0.559, 0.407, -13.955], [-0.056, 4.74, -13.06], [-2.609, 5.521, -12.766], [-1.577, 2.574, -12.447], [-4.701, 3.106, -11.787], [-2.571, 4.094, -11.202], [-2.61, 6.394, -10.969], [-2.578, 1.953, -10.797], [-0.047, 2.681, -10.531], [0.053, 4.876, -10.491], [0.023, 1.369, -9.855], [0.004, 6.135, -9.806], [-2.518, 4.289, -9.79], [-2.534, 5.9, -9.695], [0.002, 3.782, -9.674], [-3.78, 3.852, -8.962], [-1.235, 1.242, -8.953], [-1.257, 6.235, -8.906], [-1.28, 3.819, -8.891], [1.267, 3.736, -8.836], [-3.774, 2.524, -8.088], [-1.298, 2.513, -8.039], [1.293, 5.036, -8.019], [1.235, 2.511, -7.956], [-1.243, 5.033, -7.961], [-2.537, 2.517, -7.149], [-5.019, 2.525, -7.142], [0.014, 5.032, -7.11], [-0.021, 2.517, -7.115], [-2.518, 5.032, -7.09], [-2.52, 1.26, -6.24], [-0.012, 1.258, -6.235], [-2.512, 6.298, -6.228], [-2.52, 3.772, -6.23], [-0.0, 3.774, -6.222], [-1.257, 6.299, -5.342], [-1.266, 1.26, -5.342], [-3.781, 3.774, -5.345], [1.261, 3.777, -5.336], [-1.26, 3.776, -5.338], [-3.778, 2.52, -4.451], [-1.256, 2.519, -4.45], [-1.259, 5.038, -4.451], [1.256, 5.036, -4.451], [-3.775, 5.034, -4.451], [0.0, 5.036, -3.561], [-2.518, 2.518, -3.561], [-2.518, 5.036, -3.561], [0.0, 0.0, -3.561], [0.0, 2.518, -3.561], [0.0, 6.294, -2.67], [-2.518, 3.777, -2.67], [-2.518, 6.294, -2.67], [0.0, 1.259, -2.67], [0.0, 3.777, -2.67], [1.259, 3.777, -1.78], [-1.259, 1.259, -1.78], [-1.259, 3.777, -1.78], [-1.259, 6.294, -1.78], [-3.777, 3.777, -1.78], [1.259, 5.036, -0.89], [-1.259, 2.518, -0.89], [-1.259, 5.036, -0.89], [-3.777, 2.518, -0.89], [1.259, 2.518, -0.89], [-2.518, 5.036, 0.0], [0.0, 0.0, 0.0], [0.0, 2.518, 0.0], [0.0, 5.036, 0.0], [-2.518, 2.518, 0.0], [-2.518, 6.294, 0.89], [0.0, 1.259, 0.89], [0.0, 3.777, 0.89], [-2.518, 1.259, 0.89], [-2.518, 3.777, 0.89], [-1.259, 3.777, 1.78], [-1.259, 6.294, 1.78], [-3.777, 3.777, 1.78], [1.259, 3.777, 1.78], [-1.259, 1.259, 1.78], [-1.259, 5.036, 2.67], [-3.777, 2.518, 2.67], [1.259, 2.518, 2.67], [1.259, 5.036, 2.67], [-1.259, 2.518, 2.67], [0.0, 2.518, 3.561], [0.0, 5.036, 3.561], [-2.518, 2.518, 3.561], [-2.518, 5.036, 3.561], [0.0, 0.0, 3.561], [-0.0, 3.773, 4.425], [-2.497, 6.295, 4.433], [-2.537, 3.774, 4.442], [-2.505, 1.267, 4.476], [-0.007, 1.257, 4.478], [1.288, 3.785, 5.279], [-1.289, 3.769, 5.292], [-1.231, 6.289, 5.356], [-3.805, 3.782, 5.372], [-1.249, 1.265, 5.413], [-1.245, 4.987, 6.183], [1.241, 2.58, 6.206], [1.257, 4.981, 6.236], [-3.769, 2.509, 6.282], [-1.254, 2.583, 6.296], [-2.522, 5.042, 6.998], [-0.009, 4.636, 7.037], [0.01, 3.061, 7.081], [-2.521, 7.428, 7.142], [-2.511, 2.61, 7.198], [-2.456, 6.138, 7.821], [-2.581, 3.945, 7.864], [-0.122, 0.7, 8.169], [-2.48, 1.843, 8.302], [0.078, 2.962, 8.509], [0.047, 4.989, 9.294], [0.98, 1.441, 9.802], [-1.544, 2.56, 10.156], [-2.657, 6.36, 10.174], [-1.8, 4.532, 11.224], [-0.808, 0.717, 11.403], [0.441, 3.253, 11.51], [-3.386, 2.022, 11.501], [-3.938, 3.901, 13.038], [-1.445, 2.65, 13.126], [-2.69, 6.398, 13.181], [-0.172, 5.164, 13.136], [-3.332, 2.052, 14.781], [0.442, 3.21, 14.736], [-0.778, 0.783, 14.721], [-2.099, 4.495, 14.741], [-3.968, 3.914, 16.406], [-0.17, 5.137, 16.338], [-1.436, 2.645, 16.392], [-2.705, 6.421, 16.353], [-2.054, 4.585, 17.994], [-0.859, 0.744, 18.006], [0.476, 3.315, 18.077], [-3.319, 1.939, 17.92]]}}], "notes_on_the_results": {"notes": ["the search could add or remove atoms at the chemical potentials given, as if from a reservoir, and the interface energy includes what that gained; had the two crystals been their only source, with pure elements left over, the same cells would give −1.38 J/m², or less if those elements reacted in turn"]}, "run_times": ["structure search with the learned potential PET-MAD (146 atoms): 728 s on 16 vCPUs (Intel Xeon).", "r²SCAN relaxation in our DFT code (146 atoms): 190 s on 16 vCPUs (AMD EPYC).", "r²SCAN single point in our DFT code (146 atoms): 707 s on 16 vCPUs (AMD EPYC)."]}